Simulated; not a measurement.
{"formula": "LuAl3", "space_group": "Pm-3m", "property": "Seebeck coefficient against doping and temperature", "of": {"carriers": "electrons"}, "method": {"name": "Boltzmann equation at a constant relaxation time, on HSE06's bands with spin–orbit coupling, as our own script fitted them to its levels and r²SCAN's", "program": "The DFT code and BoltzTraP2 26.3.1", "known_error": "In our tests on five undoped semimetals at 300 K, it had the wrong sign in two, and missed the measured coefficients by 8 to 79 μV/K, while it gave another, Fe₂VAl, a false gap of about 1 eV. In later tests with the DFT code on ScAs and WSi₂, whose bands overlap by over 1 eV, it had the right signs, and missed their small coefficients by up to 7 μV/K. Our only test on a doped crystal whose bands overlap by over 0.1 eV in r²SCAN was Cu₃SbSe₄, which is really a semiconductor, and there it missed measured coefficients by up to 370 μV/K."}, "notes": ["Each mass is that of one parabolic band with as many electrons and the same conductivity or Seebeck coefficient. Those are of the electrons alone, and count the undoped crystal's own among them. The Seebeck mass is null where no such band was found.", "While one sign of carrier conducts, the coefficient depends on how the relaxation time changes with energy, and not on its length. The second set of values has scattering in proportion to the density of states, which in doped crystals missed measurements by more, nearly always falling short, and sometimes had the wrong sign. Among undoped semimetals it had the measured sign in CoSi, NbP, NbAs, TaAs and ScAs, but on r²SCAN's bands not in Fe₂VAl.", "Doping only moves the Fermi level in the static crystal's bands, which is crude at 10²¹ per cm³. Phonon drag and polarons are left out, and whether the crystal can be so doped or so heated isn't calculated."], "caution": "Some of these results are doubtful; see the notes after them.", "values": {"net_doping_per_cm3": [1e+18, 1e+19, 1e+20, 1e+21], "seebeck_coefficient_microvolt_per_K": {"300 K": [1, 1, 1, 1], "600 K": [1, 1, 1, 1], "900 K": [1, 1, 1, 1]}, "seebeck_coefficient_with_scattering_by_density_of_states_microvolt_per_K": {"300 K": [7, 7, 7, 0], "600 K": [6, 6, 6, 4], "900 K": [5, 5, 5, 6]}, "conductivity_over_relaxation_time_1e18_per_ohm_m_s": {"300 K": [840, 840, 840, 830], "600 K": [840, 840, 840, 840], "900 K": [840, 840, 840, 840]}, "undoped_seebeck_coefficient_microvolt_per_K": {"300 K": 1, "600 K": 1, "900 K": 1}, "undoped_seebeck_coefficient_with_scattering_by_density_of_states_microvolt_per_K": {"300 K": 7, "600 K": 6, "900 K": 5}, "undoped_conductivity_over_relaxation_time_1e18_per_ohm_m_s": {"300 K": 840, "600 K": 840, "900 K": 840}, "undoped_carriers_of_each_sign_per_cm3": {"300 K": 5.8e+21, "600 K": 5.8e+21, "900 K": 5.8e+21}, "fermi_level_above_the_conduction_band_bottom_eV": {"300 K": [2.99, 2.99, 3.0, 3.06], "600 K": [2.99, 2.99, 2.99, 3.06], "900 K": [2.99, 2.99, 2.99, 3.05]}, "conductivity_mass_in_electron_masses": {"300 K": [0.41, 0.41, 0.41, 0.42], "600 K": [0.41, 0.41, 0.41, 0.42], "900 K": [0.41, 0.41, 0.41, 0.41]}, "seebeck_mass_in_electron_masses": {"300 K": [null, null, null, null], "600 K": [0.36, 0.36, 0.36, 0.48], "900 K": [0.44, 0.44, 0.45, 0.57]}, "overlap_of_these_bands_eV": 3.93}, "structure": {"cell": {"a": 4.159}, "sites": [["Lu", "1a", 0, 0, 0], ["Al", "3c", 0, 0.5, 0.5]], "relaxed_in": "r²SCAN", "starting_structure": "a calculated one from the Materials Project"}, "ground_state": {"method": "r²SCAN", "program": "dft", "energy_above_hull_meV_per_atom": 0, "magnetic_order": "none"}, "notes_on_the_results": {"notes": ["The bands are r²SCAN's, corrected by a fit to HSE06's own levels at 98 k-points. Near the edges the fit misses a point that is left out of it by about 21 meV, on average.", "The bands have an overlap of 3.93 eV, against an overlap of 3.62 eV in r²SCAN with spin–orbit coupling. A narrow gap or an overlap can change much with the method, and these results with it.", "Within 0.3 eV of their bottom, the conduction bands have minima at R (one valley). Valleys with a barrier of under 15 meV between them count as one.", "BoltzTraP2 interpolated the bands from 658 k-points that symmetry leaves distinct, and misses further points in and around the overlap by about 11 meV.", "If the real crystal has a gap, even HSE06 may leave it too narrow or closed, since the structure was relaxed without one, which can move the bonds that set it.", "The undoped crystal's own electrons and holes change the coefficient by 10 μV/K or more up to 10²¹ per cm³ at 300 K, up to 10²¹ at 600 K and up to 10²¹ at 900 K, and the second set's often at heavier doping and lower temperature too. Those values, of which some even have their sign reversed, hang on the overlap, and on giving electrons and holes the same relaxation time.", "The undoped values hang on the overlap, and the coefficient above all on the assumption that electrons and holes have the same relaxation time.", "No doping that was calculated gives the coefficient the carriers' own sign, so they have no power factor.", "The remaining notes are on the crystal's structure and ground state.", "Learned potentials relaxed some other structures of this formula and put them higher, and DFT didn't calculate them, so one may still be lower."]}, "run_times": {"this_property": ["r²SCAN+SOC single point with band energies, 4 runs (4 atoms, 686 k-points): from 8 s (bands at 10 k-points) to 15 s (bands at 23 k-points) on 4 vCPUs, summing to 52 s.", "r²SCAN+SOC single point with band energies, 3 runs (4 atoms, 686 k-points): from 8 s (bands at 262 k-points) to 11 s (bands at 255 k-points) on 16 vCPUs (AMD EPYC), summing to 29 s.", "Gaussian-process model of a hybrid's correction to the bands, 5 runs: 2 to 3 s each on 4 vCPUs (AMD EPYC), summing to 11 s.", "HSE06+SOC single point with band energies, 4 runs (4 atoms, 5×5×5 k-mesh, light settings): from 12 s (bands at 20 k-points) to 19 s (bands at 28 k-points) on 16 vCPUs (AMD EPYC), summing to 66 s.", "BoltzTraP2, band interpolation and Boltzmann transport (4 atoms, 12 bands, 658 irreducible k-points): 36 s on 4 vCPUs (AMD EPYC).", "BoltzTraP2, band interpolation and search for valleys (4 atoms, 12 bands, 658 irreducible k-points): 26 s on 4 vCPUs (AMD EPYC).", "Together these used 34 vCPU-minutes."]}}